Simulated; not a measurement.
{"formula": "Ba4Mg3In2", "space_group": "C2/m", "property": "electric field gradients and quadrupole couplings", "method": {"name": "r²SCAN", "program": "dft", "known_error": "These runs use the DFT code's usual PAW data, as the ground state did."}, "notes": ["The gradients are for atoms at rest. Vzz is the tensor's principal value of largest size. A coupling is the size of eQVzz/h, for the isotope's tabulated quadrupole moment Q (Stone, IAEA, INDC(NDS)-0833, 2021). A site's number counts its element's sites in the structure's order.", "Spin–orbit coupling is left out, which can move the gradients at and beside In. In our tests it moved some heavy elements' by next to nothing, and Bi's in Bi₂Se₃ by over half.", "The gradients are those of the magnetic state, whose order, uneven filling of the orbitals or slight distortion can give a site a gradient or an asymmetry that the structure's symmetry forbids. Where it makes a site's atoms differ, the largest is given. An NQR line leaves out the hyperfine field of that order, which would split it."], "caution": "Some of these results are doubtful; see the notes after them.", "values": {"sites": {"Ba1": {"Vzz_1e21_V_per_m2": 10.9, "asymmetry": 0.25, "isotope": "137Ba", "quadrupole_coupling_size_MHz": 62.3, "highest_NQR_line_MHz": 31.4}, "Ba2": {"Vzz_1e21_V_per_m2": 7.21, "asymmetry": 0.0, "isotope": "137Ba", "quadrupole_coupling_size_MHz": 41.2, "highest_NQR_line_MHz": 20.6}, "Mg1": {"Vzz_1e21_V_per_m2": 1.16, "asymmetry": 0.06, "isotope": "25Mg", "quadrupole_coupling_size_MHz": 5.57, "highest_NQR_line_MHz": 1.67}, "Mg2": {"Vzz_1e21_V_per_m2": 0.54, "asymmetry": 0.98, "isotope": "25Mg", "quadrupole_coupling_size_MHz": 2.6, "highest_NQR_line_MHz": 0.691}, "In": {"Vzz_1e21_V_per_m2": 11.3, "asymmetry": 0.42, "Vzz_axis": "at 73° to its shortest bond (to Mg)", "isotope": "115In", "quadrupole_coupling_size_MHz": 211, "highest_NQR_line_MHz": 34.7}}}, "structure": {"cell": {"a": 18.167, "b": 4.94, "c": 8.188, "beta": 106.64}, "sites": [["Ba", "4i", 0.2313, 0, 0.189], ["Ba", "4i", 0.4167, 0, 0.6236], ["Mg", "2a", 0, 0, 0], ["Mg", "4i", 0.0818, 0, 0.7151], ["In", "4i", 0.4041, 0, 0.0535]], "relaxed_in": "r²SCAN", "starting_structure": "a calculated one from the Alexandria database"}, "ground_state": {"method": "r²SCAN", "program": "dft", "energy_above_hull_meV_per_atom": 75, "magnetic_order": "ferromagnetic", "kind_of_order_is_decided_in_this_method": false}, "notes_on_the_results": {"notes": ["At Ba1, Ba2, Mg1 and Mg2, a coarser mesh of k-points may change the gradient by up to a quarter, or by 0.04 × 10²¹ V/m² where it is small.", "Where the asymmetry is near 1, Vzz's sign and axis say little.", "The remaining notes are on the crystal's structure and ground state.", "The magnetic order is undecided, since no order with opposed spins was tried. DFT often gives a metal weak moments that the real one lacks, so this one's may not be real."]}, "run_times": {"this_property": ["r²SCAN single point with electric field gradients (9 atoms, 1,250 k-points, spin-polarised): 4.5 min on 16 vCPUs (Intel Xeon).", "r²SCAN single point with electric field gradients on a coarser k-mesh as a check (9 atoms, 600 k-points, spin-polarised): 2.9 min on 16 vCPUs (Intel Xeon).", "Together these used 2.0 vCPU-hours."]}}